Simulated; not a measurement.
{"formula": "LaMg2PtAu", "space_group": "I4mm", "property": "electric field gradients and quadrupole couplings", "method": {"name": "r²SCAN", "program": "dft", "known_error": "These runs use's own PAW data, which differ from the ground state's."}, "notes": ["The gradients are for atoms at rest. Vzz is the tensor's principal value of largest size. A coupling is the size of eQVzz/h, for the isotope's tabulated quadrupole moment Q (Stone, IAEA, INDC(NDS)-0833, 2021).", "Spin–orbit coupling is left out, which can move the gradients at and beside Pt and Au. In our tests it moved some heavy elements' by next to nothing, and Bi's in Bi₂Se₃ by over half.", "We haven't compared a gradient at Pt with measurement, so the known error doesn't cover it."], "caution": "Some of these results are doubtful; see the notes after them.", "values": {"sites": {"La": {"Vzz_1e21_V_per_m2": 7.4, "asymmetry": 0.0, "isotope": "139La", "quadrupole_coupling_size_MHz": 36.8, "highest_NQR_line_MHz": 7.9}, "Mg": {"Vzz_1e21_V_per_m2": 0.55, "asymmetry": 0.65, "isotope": "25Mg", "quadrupole_coupling_size_MHz": 2.62, "highest_NQR_line_MHz": 0.735}, "Pt": {"Vzz_1e21_V_per_m2": -22.6, "asymmetry": 0.0}, "Au": {"Vzz_1e21_V_per_m2": -24.2, "asymmetry": 0.0, "Vzz_axis": "along c (towards a neighbouring Pt)", "isotope": "197Au", "quadrupole_coupling_size_MHz": 320, "highest_NQR_line_MHz": 160}}}, "structure": {"cell": {"a": 4.158, "c": 12.729}, "sites": [["La", "2a", 0, 0, 0], ["Mg", "4b", 0, 0.5, 0.2374], ["Pt", "2a", 0, 0, 0.6004], ["Au", "2a", 0, 0, 0.38]], "relaxed_in": "r²SCAN", "starting_structure": "a calculated one from the Open Quantum Materials Database"}, "ground_state": {"method": "r²SCAN", "program": "dft", "energy_above_hull_meV_per_atom": 1, "magnetic_order": "none"}, "notes_on_the_results": {"notes": ["By Löwdin's projections in the DFT code, Au's d orbitals hold 9.73 electrons, and dxy + dx²−y² − (dxz + dyz)/2 − dz² is +0.01, with z along the axis of Vzz. These counts move charge from anions to cations, so they compare only between sites with like neighbours, and to about 0.03 electron. A positive imbalance makes Vzz more positive, but uneven p orbitals, which aren't counted, often outweigh it.", "The gradient at Pt is what is left of large parts that cancel.", "The gradient at Au is less sure than the known error says. Those of linear gold(I) were 11 to 38% too small, and those of square-planar gold(III) up to 1.9 mm/s off, most of all where the measured one is near zero.", "At La, Mg and Pt, a coarser mesh of k-points may change the gradient by up to a quarter, or by 0.04 × 10²¹ V/m² where it is small."]}, "run_times": {"this_property": ["r²SCAN single point with electric field gradients (5 atoms, 4,000 k-points): 60 s on 4 vCPUs (Intel Xeon).", "r²SCAN single point with electric field gradients on a coarser k-mesh as a check (5 atoms, 1,728 k-points): 38 s on 4 vCPUs (Intel Xeon).", "r²SCAN single point (5 atoms, 800 k-points): 23 s on 4 vCPUs (AMD EPYC).", "Together these used 8.1 vCPU-minutes."]}}